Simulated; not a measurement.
{"compound": "Co(C6H10)(C5H5)", "formula": "C11H15Co", "g_per_mol": 206.2, "ligands_with_charges_guessed_from_their_bond_lengths": {"C6H10": "C=CCCC=C, bound by 4 C", "C5H5": "c1cc[cH-]c1, bound by 5 C"}, "crystal": "The start is a measured structure (at 200 K, Hapke et al., 2010, doi:10.1021/om100692k; COD 4066896). Some of its sites were disordered, and only one of each was kept. As it's used here, it's in Pc and is made of molecules, with 2 C11H15Co in a primitive cell.", "method": "Plane-wave PAW DFT in VASP 6.6.1, at 520 eV, without spin–orbit coupling. rev-vdW-DF2 relaxed the crystal, with its cell and in its starting symmetry unless a mode at Γ proved clearly unstable, and the free molecule. r²SCAN-D4, r²SCAN+rVV10 and, in all but the dearest crystals, PBE0-D4 are single points on those structures. The compound is taken to stay this crystal and to evaporate whole: melting, other crystal forms, the loss of a ligand and decomposition weren't calculated, so a value doesn't show that it can be sublimed. Each molecule is in a cube that keeps it over 9 Å from its images, with a dipole correction. The crystal's k-mesh is 3×3×2 for its energies, in a primitive cell of 5.5×6.6×12.5 Å. PBE0's exact exchange is cut off at 7 Å in both phases. No larger or smaller molecule was tried in the vapour. Its vibrations weren't calculated, so it has no vapour pressure, and the crystal's stability is untested.", "known_errors": ["In a check against measurements, rev-vdW-DF2 met our marks for enthalpies and temperatures, but missed our mark for changes between like compounds. They're mostly halides, carbonyls, cyclopentadienyls and β-diketonates, with no amide or alkoxide. Some vibrations, single points and gases' shapes were redone after its first scores.", "On 69 measured crystals the enthalpy's mean error was 13% in rev-vdW-DF2, 13% in r²SCAN-D4, 19% in r²SCAN+rVV10 and 11% in PBE0-D4, with biases of +8%, +3%, +17% and +3%. Part of that is the measurements', as two of one compound differ by 13% on average, in the 39 that have several. In rev-vdW-DF2 the change between 92 like pairs was off by 14 kJ/mol (81% of its mean size), with the right sign in 40 of the 53 changes of 10 kJ/mol or more.", "On 29, the kelvins at which a measured pressure is reached were off by 8%, 12%, 8% and 12%, in that order of methods, and the pressures by a mean 1.0, 1.6, 1.0 and 1.7 powers of ten. For the 16 metal-organics, hypothetical packings included, log10 of the calculated pressure over the measured one averaged +1.2, +1.9, +0.1 and +2.4, and 9 M(acac)3's entropies of sublimation were 12 to 20% too high, which r²SCAN+rVV10's high enthalpies offset.", "Hypothetical packings were off by 24% in 25 enthalpies and 15% in 6 temperatures, in rev-vdW-DF2. The worst temperature, ZrBr4's, was off by -44%.", "A second DFT program, our DFT code, repeated 44 early crystals' static energies on the same structures. It differed by a mean 1.5% in r²SCAN+rVV10, but was always lower in rev-vdW-DF2: by 4 to 7% for compounds with carbon, and by up to 18% for halides.", "In small crystals, 680 eV (six tested) or finer grids (five) moved the static energies by 0.6% at most. Another 3 Å on the least vacuum and the mesh's least repeat (eleven) moved them by up to 0.3%, or 2% in SbI3. A larger cell for the vibrations moved six crystals' entropies by up to 1.6%, and their lowest optical modes by up to 7%, but in 39 whose first cell had forces of over 0.04 eV/Å it moved the entropy by up to 6%, and in 17 of those a low mode by 10 to 58%. ", "For a random 30 early molecules of over 35 atoms, a longer search of the gas's shapes, from another seed, gained at most 0.6 kJ/mol (0.3% of the static energy). "], "spin": {"net_unpaired_electrons": "0", "about": "No other spin of the crystal's own molecule was calculated."}, "sublimation": [{"change": "Co(C6H10)(C5H5), crystal → Co(C6H10)(C5H5), gas", "static_energy_kJ_per_mol": {"rev-vdW-DF2": 89.6, "r²SCAN-D4": 81.7, "r²SCAN+rVV10": 93.8, "PBE0-D4": 78.8, "range": "15.0 kJ/mol, 17% of their mean size"}, "enthalpy_at_298_K_kJ_per_mol_guessed_as_2RT_less": {"rev-vdW-DF2": 84.6, "r²SCAN-D4": 76.7, "r²SCAN+rVV10": 88.9, "PBE0-D4": 73.8, "range": "15.1 kJ/mol, 19% of their mean size"}}], "parts_of_the_first_static_energy_kJ_per_mol": {"parting_the_rigid_molecules_in_rev-vdW-DF2": 90.9, "their_relaxing_in_the_gas_in_rev-vdW-DF2": -1.3, "the_D4_term_of_r²SCAN-D4": 51.6, "the_D4_term_of_PBE0-D4": 84.4}, "in_rev-vdW-DF2": {"mean_bonds_Å": {"measured": {"Co–C": 2.053}, "relaxed_crystal": {"Co–C": 2.052}, "gas": {"Co–C": 2.051}}, "crystal": {"density_g_per_cm3": 1.517, "short_contacts_between_molecules_Å": {"C···H": 2.62, "H···H": 2.14, "C···C": 3.49, "Co···C": 3.92}, "space_group": "Pc", "hall_symbol": "P -2yc", "cell_Å_and_degrees": [5.538, 12.505, 7.834, 90.0, 123.704, 90.0], "fractional_sites": "Co 0.6972 0.2805 0.8641; C 0.0624 0.1058 0.1349; C 0.7812 0.0517 0.9676; C 0.7510 0.2598 0.1363; C 0.3623 0.1750 0.7230; C 0.9996 0.2228 0.1432; C 0.6257 0.1245 0.7813; C 0.5840 0.4427 0.7975; C 0.8917 0.4268 0.9231; C 0.4768 0.3845 0.6134; C 0.9769 0.3627 0.8122; C 0.7192 0.3357 0.6217; H 0.1584 0.0663 0.2863; H 0.2262 0.0991 0.0964; H 0.6390 0.0383 0.0232; H 0.8242 0.9723 0.9280; H 0.7590 0.3370 0.2061; H 0.5981 0.2026 0.1327; H 0.2642 0.1581 0.8091; H 0.2068 0.1988 0.5635; H 0.1915 0.2749 0.2164; H 0.6763 0.1122 0.6658; H 0.4588 0.4878 0.8414; H 0.0354 0.4583 0.0776; H 0.2493 0.3765 0.4886; H 0.1966 0.3381 0.8654; H 0.7055 0.2848 0.5036"}, "gas": {"Co(C6H10)(C5H5)": {"search": "The learned potential OrbMol-v2 relaxed 16 shaken starts, with any groups turned, and no other isomer tried. DFT relaxed the shape that it has in the crystal's start, and the potential's lowest. They ended within 0.3 kJ/mol. One ring was then turned halfway to its next atom and it was relaxed again, which gained under 0.3 kJ/mol, if anything.", "ligand_atoms_at_bonding_distance": "Co has 9 C", "dipole_D": 0.5, "structure_Å": "Co 0.109 -0.167 -0.136; C -1.508 0.929 2.038; C -0.070 1.033 2.542; C -0.899 -1.396 1.082; C 1.699 -0.130 1.109; C -1.569 -0.148 0.977; C 0.864 0.986 1.345; C 0.143 -1.328 -1.896; C -0.955 -0.403 -1.869; C 1.333 -0.575 -1.797; C -0.437 0.933 -1.802; C 0.979 0.821 -1.729; H -2.224 0.729 2.861; H -1.810 1.890 1.585; H 0.156 0.191 3.218; H 0.084 1.955 3.127; H -1.298 -2.260 0.542; H -0.345 -1.659 1.987; H 1.721 -0.954 1.828; H 2.623 -0.012 0.536; H -2.460 -0.107 0.339; H 1.146 1.959 0.924; H 0.066 -2.412 -1.938; H -2.008 -0.676 -1.903; H 2.342 -0.978 -1.750; H -1.017 1.852 -1.796; H 1.682 1.645 -1.621"}}}, "run_times": ["r²SCAN single point on a molecule, to choose its spin, in VASP (27 atoms): 46 s on 16 vCPUs (AMD EPYC).", "rev-vdW-DF2 relaxation of a crystal and its cell in VASP (54 atoms): 517 s on 16 vCPUs (AMD EPYC).", "single points on a crystal, up to r²SCAN+rVV10, in VASP (54 atoms): 269 s on 16 vCPUs (AMD EPYC).", "single points on a crystal, up to PBE0, in VASP (54 atoms): 2,288 s on 16 vCPUs (Intel Xeon).", "rev-vdW-DF2 single point on a molecule in its crystal's shape, in VASP (27 atoms): 87 s on 16 vCPUs (AMD EPYC).", "a search of a molecule's shapes, with the learned potential OrbMol-v2 (27 atoms): 61 s on 8 vCPUs (AMD EPYC).", "rev-vdW-DF2 relaxation of a molecule in VASP, 3 runs (27 atoms): 609 to 791 s each on 16 vCPUs (AMD EPYC, Intel Xeon).", "single points on a molecule, up to r²SCAN+rVV10, in VASP (27 atoms): 221 s on 16 vCPUs (AMD EPYC).", "single points on a molecule, up to PBE0, in VASP (27 atoms): 168 s on 16 vCPUs (AMD EPYC)."]}